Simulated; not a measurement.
{"formula": "C12H10Ho2O16", "space_group": "P-1", "property": "electric field gradients and quadrupole couplings", "method": {"name": "r²SCAN+rVV10", "program": "our DFT code", "known_error": "In our tests on 74 crystals, 83 quadrupole couplings of various elements lay typically 10% from the measured ones, and within 25% four times in five, though small ones can be far off."}, "notes": ["The gradients are for atoms at rest. Vzz is the tensor's principal value of largest size. A coupling is the size of eQVzz/h, for the isotope's tabulated quadrupole moment Q (Stone, IAEA, INDC(NDS)-0833, 2021). A site's number counts its element's sites in the structure's order.", "Our tests had no ²H. Where water or a CH₃, NH₃ or NH₄ group turns, a measured coupling is an average, and can be far smaller.", "Any hyperfine field from the 4f moments of Ho is left out.", "The remaining notes are on the crystal's structure and ground state.", "Ho is calculated as trivalent, with its 4f electrons held in the core, so their moment and levels are left out. Its PAW file is pslibrary's, regenerated with an added f projector that was set by agreement with VASP.", "The gap in r²SCAN+rVV10 is usually too narrow, but the 4f levels that are left out, above all Pr's and Tb's, can really lie inside a wide gap, and make the real one narrower still."], "caution": "Some of these results are doubtful; see the notes after them.", "values": {"sites": {"Ho": {"Vzz_1e21_V_per_m2": null}, "H1": {"Vzz_1e21_V_per_m2": 3.34, "asymmetry": 0.14, "isotope": "2H", "quadrupole_coupling_size_MHz": 0.231, "highest_NQR_line_MHz": 0.181}, "H2": {"Vzz_1e21_V_per_m2": 3.44, "asymmetry": 0.16, "isotope": "2H", "quadrupole_coupling_size_MHz": 0.238, "highest_NQR_line_MHz": 0.188}, "H3": {"Vzz_1e21_V_per_m2": 3.37, "asymmetry": 0.15, "isotope": "2H", "quadrupole_coupling_size_MHz": 0.233, "highest_NQR_line_MHz": 0.183}, "H4": {"Vzz_1e21_V_per_m2": 2.8, "asymmetry": 0.06, "isotope": "2H", "quadrupole_coupling_size_MHz": 0.193, "highest_NQR_line_MHz": 0.148}, "H5": {"Vzz_1e21_V_per_m2": 3.85, "asymmetry": 0.14, "isotope": "2H", "quadrupole_coupling_size_MHz": 0.266, "highest_NQR_line_MHz": 0.209}, "C1": {"Vzz_1e21_V_per_m2": 3.62, "asymmetry": 0.38}, "C2": {"Vzz_1e21_V_per_m2": 2.32, "asymmetry": 0.35}, "C3": {"Vzz_1e21_V_per_m2": 2.83, "asymmetry": 0.06}, "C4": {"Vzz_1e21_V_per_m2": 3.76, "asymmetry": 0.34}, "C5": {"Vzz_1e21_V_per_m2": 2.47, "asymmetry": 0.31}, "C6": {"Vzz_1e21_V_per_m2": 3.74, "asymmetry": 0.3}, "O1": {"Vzz_1e21_V_per_m2": -14.0, "asymmetry": 0.66, "Vzz_axis": "at 90° to the line to its nearest atom, an H", "isotope": "17O", "quadrupole_coupling_size_MHz": 8.64, "highest_NQR_line_MHz": 2.42}, "O2": {"Vzz_1e21_V_per_m2": -11.1, "asymmetry": 0.82, "Vzz_axis": "at 88° to its shortest bond (to C)", "isotope": "17O", "quadrupole_coupling_size_MHz": 6.86, "highest_NQR_line_MHz": 1.87}, "O3": {"Vzz_1e21_V_per_m2": -13.3, "asymmetry": 0.61, "Vzz_axis": "at 89° to its shortest bond (to C)", "isotope": "17O", "quadrupole_coupling_size_MHz": 8.21, "highest_NQR_line_MHz": 2.32}, "O4": {"Vzz_1e21_V_per_m2": -14.8, "asymmetry": 0.69, "Vzz_axis": "at 88° to the line to its nearest atom, an H", "isotope": "17O", "quadrupole_coupling_size_MHz": 9.16, "highest_NQR_line_MHz": 2.55}, "O5": {"Vzz_1e21_V_per_m2": -13.3, "asymmetry": 0.26, "Vzz_axis": "at 84° to its shortest bond (to C)", "isotope": "17O", "quadrupole_coupling_size_MHz": 8.26, "highest_NQR_line_MHz": 2.45}, "O6": {"Vzz_1e21_V_per_m2": -11.2, "asymmetry": 0.82, "Vzz_axis": "at 88° to its shortest bond (to C)", "isotope": "17O", "quadrupole_coupling_size_MHz": 6.96, "highest_NQR_line_MHz": 1.9}, "O7": {"Vzz_1e21_V_per_m2": -13.7, "asymmetry": 0.53, "Vzz_axis": "at 89° to its shortest bond (to C)", "isotope": "17O", "quadrupole_coupling_size_MHz": 8.46, "highest_NQR_line_MHz": 2.42}, "O8": {"Vzz_1e21_V_per_m2": -11.1, "asymmetry": 0.78, "Vzz_axis": "at 89° to its shortest bond (to C)", "isotope": "17O", "quadrupole_coupling_size_MHz": 6.87, "highest_NQR_line_MHz": 1.89}}}, "structure": {"cell": {"a": 6.009, "b": 8.525, "c": 8.834, "alpha": 110.58, "beta": 111.28, "gamma": 90.95}, "sites": [["Ho", "2i", 0.193, 0.148, 0.3145], ["H", "2i", -0.0153, 0.8385, 0.3999], ["H", "2i", 0.173, 0.7753, 0.5362], ["H", "2i", 0.2834, 0.8647, 0.9704], ["H", "2i", 0.2483, 0.5192, 0.1713], ["H", "2i", 0.3116, 0.7771, 0.7879], ["C", "2i", 0.1805, 0.2054, 0.9366], ["C", "2i", 0.3516, 0.3553, 0.9701], ["C", "2i", 0.3619, 0.5112, 0.0981], ["C", "2i", 0.3876, 0.5358, 0.5102], ["C", "2i", 0.4921, 0.3432, 0.8712], ["C", "2i", 0.4935, 0.8225, 0.2604], ["O", "2i", 0.0225, 0.8223, 0.5105], ["O", "2i", 0.0407, 0.1197, 0.7788], ["O", "2i", 0.1803, 0.1727, 0.0638], ["O", "2i", 0.1981, 0.818, 0.8421], ["O", "2i", 0.191, 0.4382, 0.4283], ["O", "2i", 0.4144, 0.9367, 0.204], ["O", "2i", 0.4532, 0.1667, 0.5855], ["O", "2i", 0.4253, 0.6913, 0.6089]], "relaxed_in": "r²SCAN+rVV10", "starting_structure": "a measured one from the Crystallography Open Database"}, "ground_state": {"method": "r²SCAN+rVV10", "program": "our DFT code", "energy_above_hull_meV_per_atom": 83, "magnetic_order_without_4f_moments": "none"}, "notes_on_the_results": {"notes": ["In 10²¹ V/m², Vzz comes out as −6.12 (asymmetry 0.25) at Ho. That isn't given as a value, since the 4f electrons are frozen as a round shell, which leaves out their own gradient.", "By Löwdin's projections, O1's p orbital along the axis of Vzz holds 1.93 electrons, and the two across it 1.57 each on average; O4's p orbital along the axis of Vzz holds 1.94 electrons, and the two across it 1.56 each on average; O7's p orbital along the axis of Vzz holds 1.82 electrons, and the two across it 1.50 each on average. These counts move charge from anions to cations, so they compare only between sites with like neighbours, and to about 0.03 electron. In our tests such counts followed large changes of a gradient, but not always those of about 10%.", "Where the asymmetry is near 1, Vzz's sign and axis say little."]}, "run_times": {"this_property": ["Our DFT code, r²SCAN+rVV10 single point with electric field gradients (40 atoms, 120 k-points): 28 s on 16 vCPUs (AMD EPYC).", "Our DFT code, r²SCAN+rVV10 single point (40 atoms, 120 k-points): 37 s on 16 vCPUs (AMD EPYC).", "Together these used 17 vCPU-minutes."]}}